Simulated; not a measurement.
{"formula": "SrCaSi", "space_group": "Pnma", "property": "infrared spectrum", "method": {"name": "r²SCAN, from the harmonic vibrations at Γ and the Born charges", "program": "dft", "known_error": "In our tests of r²SCAN on 200 measured infrared and Raman lines of 41 crystals, half of the frequencies were within 1.6% and nine in ten within 7%, soft ones worst, but no intensity was compared with a measurement."}, "notes": ["By symmetry, the optical modes are 6Ag + 3B1g + 6B2g + 3B3g, seen in Raman spectra alone; 5B1u + 2B2u + 5B3u, seen in infrared spectra alone; and 3Au, seen in neither.", "The lines are at their harmonic, transverse frequencies. Stability away from Γ wasn't calculated. Intensities are areas, averaged over directions and for a mole of the formula as it's written. A relative one has the largest as 100, and is null where symmetry forbids the line. Brackets give the direction of the field that is absorbed. Only the main shares of the kinetic energy are given. A line with no motion named may still stretch bonds."], "caution": "Some of these results are doubtful; see the notes after them.", "structure": {"cell": {"a": 8.098, "b": 4.933, "c": 9.097}, "sites": [["Sr", "4c", 0.0222, 0.25, 0.1794], ["Ca", "4c", 0.1475, 0.25, 0.5744], ["Si", "4c", 0.2681, 0.25, 0.895]], "relaxed_in": "r²SCAN", "starting_structure": "a measured one from the Crystallography Open Database"}, "values": {"infrared_active_lines": 12, "strongest_line_cm-1": 221, "its_intensity_km_per_mol": 481, "total_intensity_km_per_mol": 2012, "highest_polar_longitudinal_frequency_cm-1": 277, "lines": [{"frequency_cm-1": 73, "symmetry": "B3u (∥ a)", "relative_intensity": 2, "raman_active": false, "kinetic_energy": "Sr 92%"}, {"frequency_cm-1": 76, "symmetry": "Au", "relative_intensity": null, "raman_active": false, "kinetic_energy": "Sr 98%"}, {"frequency_cm-1": 78, "symmetry": "Ag", "relative_intensity": null, "raman_active": true, "kinetic_energy": "Sr 96%"}, {"frequency_cm-1": 81, "symmetry": "B1g", "relative_intensity": null, "raman_active": true, "kinetic_energy": "Sr 90%"}, {"frequency_cm-1": 88, "symmetry": "B1u (∥ c)", "relative_intensity": 4, "raman_active": false, "kinetic_energy": "Sr 56%, Ca 36%"}, {"frequency_cm-1": 91, "symmetry": "B3g", "relative_intensity": null, "raman_active": true, "kinetic_energy": "Sr 99%"}, {"frequency_cm-1": 91, "symmetry": "B2g", "relative_intensity": null, "raman_active": true, "kinetic_energy": "Sr 86%"}, {"frequency_cm-1": 93, "symmetry": "Ag", "relative_intensity": null, "raman_active": true, "kinetic_energy": "Sr 85%"}, {"frequency_cm-1": 115, "symmetry": "B2g", "relative_intensity": null, "raman_active": true, "kinetic_energy": "Sr 97%"}, {"frequency_cm-1": 120, "symmetry": "Au", "relative_intensity": null, "raman_active": false, "kinetic_energy": "Ca 55%, Si 43%"}, {"frequency_cm-1": 120, "symmetry": "B2u (∥ b)", "relative_intensity": 44, "raman_active": false, "kinetic_energy": "Sr 43%, Si 32%, Ca 25%"}, {"frequency_cm-1": 125, "symmetry": "B3u (∥ a)", "relative_intensity": 21, "raman_active": false, "kinetic_energy": "Sr 40%, Ca 39%, Si 21%"}, {"frequency_cm-1": 130, "symmetry": "Ag", "relative_intensity": null, "raman_active": true, "kinetic_energy": "Ca 62%, Si 35%"}, {"frequency_cm-1": 140, "symmetry": "B1u (∥ c)", "relative_intensity": 27, "raman_active": false, "kinetic_energy": "Sr 43%, Si 29%, Ca 28%"}, {"frequency_cm-1": 143, "symmetry": "B3g", "relative_intensity": null, "raman_active": true, "kinetic_energy": "Si 51%, Ca 48%"}, {"frequency_cm-1": 161, "symmetry": "B1u (∥ c)", "relative_intensity": 0, "raman_active": false, "kinetic_energy": "Sr 42%, Ca 33%, Si 25%"}, {"frequency_cm-1": 162, "symmetry": "B1g", "relative_intensity": null, "raman_active": true, "kinetic_energy": "Si 56%, Ca 36%"}, {"frequency_cm-1": 163, "symmetry": "B2g", "relative_intensity": null, "raman_active": true, "kinetic_energy": "Ca 98%"}, {"frequency_cm-1": 177, "symmetry": "Ag", "relative_intensity": null, "raman_active": true, "kinetic_energy": "Ca 65%, Si 23%"}, {"frequency_cm-1": 182, "symmetry": "B3u (∥ a)", "relative_intensity": 8, "raman_active": false, "kinetic_energy": "Ca 80%", "motion": "stretches Ca–Si"}, {"frequency_cm-1": 192, "symmetry": "B2g", "relative_intensity": null, "raman_active": true, "kinetic_energy": "Ca 72%, Si 17%"}, {"frequency_cm-1": 193, "symmetry": "Ag", "relative_intensity": null, "raman_active": true, "kinetic_energy": "Si 71%, Ca 25%", "motion": "stretches Ca–Si"}, {"frequency_cm-1": 193, "symmetry": "B3u (∥ a)", "relative_intensity": 99, "raman_active": false, "kinetic_energy": "Si 61%, Ca 38%", "motion": "stretches Ca–Si"}, {"frequency_cm-1": 201, "symmetry": "B1u (∥ c)", "relative_intensity": 26, "raman_active": false, "kinetic_energy": "Si 66%, Ca 31%", "motion": "stretches Ca–Si"}, {"frequency_cm-1": 217, "symmetry": "B2g", "relative_intensity": null, "raman_active": true, "kinetic_energy": "Si 91%"}, {"frequency_cm-1": 219, "symmetry": "Au", "relative_intensity": null, "raman_active": false, "kinetic_energy": "Si 55%, Ca 45%", "motion": "stretches Ca–Si"}, {"frequency_cm-1": 221, "symmetry": "B2u (∥ b)", "relative_intensity": 100, "raman_active": false, "kinetic_energy": "Si 50%, Ca 49%", "motion": "stretches Ca–Si"}, {"frequency_cm-1": 222, "symmetry": "B1g", "relative_intensity": null, "raman_active": true, "kinetic_energy": "Ca 55%, Si 42%", "motion": "stretches Ca–Si"}, {"frequency_cm-1": 223, "symmetry": "B3g", "relative_intensity": null, "raman_active": true, "kinetic_energy": "Ca 51%, Si 49%", "motion": "stretches Ca–Si"}, {"frequency_cm-1": 227, "symmetry": "B1u (∥ c)", "relative_intensity": 81, "raman_active": false, "kinetic_energy": "Si 54%, Ca 45%", "motion": "stretches Ca–Si"}, {"frequency_cm-1": 229, "symmetry": "Ag", "relative_intensity": null, "raman_active": true, "kinetic_energy": "Si 67%, Ca 33%", "motion": "stretches Ca–Si"}, {"frequency_cm-1": 244, "symmetry": "B2g", "relative_intensity": null, "raman_active": true, "kinetic_energy": "Si 89%", "motion": "stretches Ca–Si"}, {"frequency_cm-1": 245, "symmetry": "B3u (∥ a)", "relative_intensity": 6, "raman_active": false, "kinetic_energy": "Si 85%", "motion": "stretches Ca–Si"}]}, "ground_state": {"method": "r²SCAN", "program": "dft", "energy_above_hull_meV_per_atom": 0, "magnetic_order": "none"}, "notes_on_the_results": {"notes": ["The second strongest line, at 193 cm⁻¹, is 99% as strong as the strongest, so a small error could make them change places.", "The Born charges, as means over directions and each element's atoms, are 2.23 for Sr, 1.72 for Ca and −3.95 for Si.", "The remaining notes are on the crystal's structure and ground state.", "At its size, the gap in r²SCAN is typically 20 to 40% too narrow, by our tests, and can be under half the real one."]}, "run_times": {"this_property": ["r²SCAN DFPT Γ-point phonons, permittivity and Born charges with their ground state (12 atoms, 108 k-points, 500-point k-mesh for the density and further k-points of its own for the field's response): 2.3 min on 16 vCPUs (AMD EPYC)."]}}